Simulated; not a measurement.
{"formula": "MoO3", "space_group": "Pna2_1", "property": "self-trapping of a carrier as a small polaron", "of": {"carrier": "electron"}, "method": {"name": "r²SCAN supercell at one k-point, searched from several distortions in PBEsol, with the carrier's self-interaction avoided by taking its energy from an orbital of the distorted, neutral cell and its forces from a run with a twentieth of it", "program": "VASP 6.6.1, with our DFT code for the permittivities", "known_error": "In 34 cases in oxides and halides, of which only three were free holes, it agreed with measurement on whether a carrier traps itself."}, "notes": ["A starting distortion around a single atom was calculated for Mo, and for no other element.", "The remaining notes are on the crystal's structure and ground state.", "The gap in r²SCAN is typically 20 to 30% too narrow, by our tests."], "structure": {"cell": {"a": 5.587, "b": 5.423, "c": 7.164}, "sites": [["Mo", "4a", 0.0834, 0.006, 0], ["O", "4a", 0.0083, 0.9309, 0.2479], ["O", "4a", 0.1987, 0.2867, 0.4594], ["O", "4a", 0.2512, 0.7711, 0.5362]], "relaxed_in": "r²SCAN", "starting_structure": "a calculated one from the Alexandria database"}, "values": {"trapping_energy_eV": 0.0}, "ground_state": {"method": "r²SCAN", "program": "our DFT code", "energy_above_hull_meV_per_atom": 0, "magnetic_order": "none"}, "notes_on_the_results": {"notes": ["The supercell has 64 atoms, and its images lie 10.6 Å apart. In that cell, at one mean-value k-point, away from Γ, VASP relaxed two starting distortions with PBEsol, in which none bound the electron, and then the likeliest of them with r²SCAN. In r²SCAN, at that k-point, the undistorted cell's lowest empty orbital is 82% on Mo and 18% on O, counting only what lies within spheres about the atoms, which would miss much of it if it is s-like.", "No self-trapped electron was found. From the likeliest starting structure it spread too far to count as localised in both functionals, even when the forces that it exerts on the atoms were artificially increased. So the trapping energy is given as 0. A large polaron, wider than the cell, isn't ruled out."]}, "run_times": {"this_property": ["Our DFT code, r²SCAN single point (16 atoms, 48 k-points): 8 s on 4 vCPUs (AMD EPYC).", "Our DFT code, r²SCAN DFPT Γ-point phonons, permittivity and Born charges with their ground state (16 atoms, 72 k-points, further k-points of its own for the field's response): 51 s on 16 vCPUs (AMD EPYC).", "Our DFT code, r²SCAN DFPT Γ-point phonons with their ground state (16 atoms, 280 k-points): 91 s on 16 vCPUs (AMD EPYC).", "pydefect, finite-size charge corrections, 3 runs: 3 s each on 4 vCPUs (AMD EPYC), summing to 9 s."]}}